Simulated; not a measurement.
{"title": "Diffusion of Ca through WC, by W vacancies", "series": ["Ca in conducting carbides, on a metal's site", "Guests in WC, on the W site"], "method": "Plane-wave PAW DFT in our DFT code, in a neutral periodic cell of the ideal crystal, of fixed size, at 0 K, with no zero-point energy or spin–orbit coupling. The learned potential PET-OMat-S 1.0 proposed starting structures, and gives none of the values. r²SCAN relaxed them with quicker settings: a 2×2×2 k-mesh, a smearing of 0.2 eV, coarser grids, larger cores for a host's late metals, and plane waves that fade out around 390 eV. r²SCAN's energies are single points at those structures, on a 6×6×6 mesh (interpolated from a coarser one) with that cutoff at 390 eV and a search for lower electronic and magnetic states, and are extrapolated from a smearing of 0.1 eV to none. PBEsol, RPBE and optB86b-vdW gave single points on the coarse mesh, with spin only where r²SCAN has moments and with those structures stretched to each one's own lattice, and take r²SCAN's correction for the mesh.", "search": "The potential found 21 forms and tried 85 paths between them. r²SCAN then made 15 relaxations, screened the saddles that could matter by single points, and made 8 climbing-image elastic bands, from bent starts. No saddle's vibrations were calculated. The search allows one vacancy, within 5.2 Å of the guest, and at most one host atom on a wrong site, so it leaves out clusters of vacancies. This is diffusion through the perfect lattice, while in a real film grain boundaries are often much faster.", "definitions": "The migration barrier is the highest saddle of the lowest path found on which the guest can travel without end, over the defect's lowest form. The pair has to travel as a whole, so the vacancy must also get round the guest, or leave it and come back. A binding energy is positive where the two attract. The activation energies are the highest saddle over the lone guest on its site, with and without the cost of making the vacancy, and hold at low temperature while few guests are paired. But where a vacancy costs less than the binding energy, most guests on these sites are paired in equilibrium, so the one with equilibrium vacancies counts from the pair, and equals the migration barrier. Clusters aren't allowed for. A guest that prefers another sort of site has to pay that difference too. A removed host atom goes to a reservoir at either of two limits. Each is where the host meets that pure element (body-centred cubic W; diamond) or, if that comes first, where the other element's vacancies cost nothing. Each method has its own limits, which are named as in r²SCAN. These are outer bounds, which ignore antisites, the host's other compounds and any that the guest would form. A relaxation volume is by how much the defect would swell the crystal at a fixed shape (which the bulk modulus also assumes), and directions are on the conventional cell's three axes.", "known_errors": "Against measurements, the main method's activation energies with equilibrium vacancies, taken at a pure element's chemical potential or midway between the two and not at these records' narrower limits, were 51% off on average (2.25 eV, and at worst 101% too high, for Mo in MoSi₂) for 10 cases in TiC, ZrC, NbC, NiAl, MoSi₂, TiSi₂, CoSi₂ and TiN, and 9 were too high. That misses our mark for the values. The other functionals erred alike. The cell's size and the search's limits explain a part. The rest, which wasn't tested, is probably that real samples are off stoichiometry, and diffuse by clusters of defects or along boundaries. So diffusion in a real film may be many decades faster. The barrier wasn't checked apart from the other terms. In tests, a final mesh 1.6 times as dense moved 9 barriers by 0.01 eV on average (0.4% of their size, and 0.03 eV at most), and 21 vacancies' formation energies by 0.03 eV on average (1.4% of their size, and 0.13 eV at most). Cells of twice the size moved 14 barriers by 0.09 eV on average (3.0% of their size, and 0.39 eV at most), and 12 vacancies' formation energies by 0.07 eV on average (2.3% of their size, and 0.29 eV at most). VASP in our DFT code's place moved 7 barriers by 0.01 eV on average (0.3% of their size, and 0.02 eV at most), and 4 vacancies' formation energies by 0.01 eV on average (0.3% of their size, and 0.02 eV at most). The search can miss a lower path or form. Of 53 routes that a test searched again, twice as hard and with other potentials, 4 ended with a saddle or a resting form over 0.1 eV lower, and 2 with one that much higher, by up to 23% of the barrier. Binding energies are less sure in proportion. The denser mesh moved 7 of them by 0.03 eV on average (9% of their size, and 0.06 eV at most), and the larger cells moved 10 by 0.04 eV (10%, and 0.14 eV at most).", "doubts": ["Some of these results are doubtful; see the notes after them."], "host": {"name": "WC", "structure": "WC type", "space_group": "P-6m2 (187)", "r²SCAN lattice constants, Å": [2.913, 2.913, 2.836], "r²SCAN bulk modulus, GPa": 404, "supercell": "128 sites, at least 11.34 Å from their images", "formation energy, eV per atom": {"r²SCAN": -0.23, "PBEsol": -0.25, "RPBE": -0.2, "optB86b-vdW": -0.25}, "r²SCAN mean Bader charges, e": {"W": 1.49, "C": -1.49}, "r²SCAN chemical potentials, in eV from the pure elements'": {"W-rich": {"W": 0.0, "C": -0.46}, "C-rich": {"W": -0.46, "C": 0.0}}}, "values": {"migration barrier, eV": {"r²SCAN": 4.33, "PBEsol": 4.55, "RPBE": 4.31, "optB86b-vdW": 4.35}, "vacancy's formation energy, eV": {"against pure W": {"r²SCAN": 6.5, "PBEsol": 6.75, "RPBE": 6.06, "optB86b-vdW": 6.54}, "W-rich": {"r²SCAN": 6.5, "PBEsol": 6.75, "RPBE": 6.06, "optB86b-vdW": 6.54}, "C-rich": {"r²SCAN": 6.04, "PBEsol": 6.26, "RPBE": 5.66, "optB86b-vdW": 6.05}}, "activation energy with equilibrium vacancies, eV": {"W-rich": {"r²SCAN": 9.38, "PBEsol": 9.76, "RPBE": 8.85, "optB86b-vdW": 9.45}, "C-rich": {"r²SCAN": 8.92, "PBEsol": 9.27, "RPBE": 8.44, "optB86b-vdW": 8.96}}, "binding energy of the lowest pair, eV": {"r²SCAN": 1.45, "PBEsol": 1.54, "RPBE": 1.53, "optB86b-vdW": 1.43}, "activation energy at a fixed concentration of vacancies, eV": {"r²SCAN": 2.87, "PBEsol": 3.01, "RPBE": 2.79, "optB86b-vdW": 2.91}, "r²SCAN binding energy of a pair 5.05 Å apart, partly with the quicker settings, eV": 0.25, "the path's highest hop that moves the guest": {"in which": "the guest moves 2.46 Å", "its top over the lowest pair, eV": {"r²SCAN": 0.87, "PBEsol": 1.06, "RPBE": 1.02, "optB86b-vdW": 1.0}}, "directions": "That barrier is for travel within the (0 0 1) plane or any equivalent. A vacancy that goes further than 5.2 Å from the guest wasn't tried, and might open more directions at that barrier.", "migration barrier in all three dimensions (an upper bound), eV": {"r²SCAN": 4.49, "PBEsol": 4.61, "RPBE": 4.31, "optB86b-vdW": 4.42}, "agreement": "r²SCAN, PBEsol, RPBE and optB86b-vdW put the migration barrier from 4.31 to 4.55 eV, a spread of 6% of r²SCAN's value."}, "rates": {"about": "Each is log₁₀ of a rate in s⁻¹, as ν exp(−E/kT) with that functional's energy. ν is 3.5 THz, the frequency in a sine-shaped well of the limiting hop's r²SCAN height, length and mass. That leaves out the entropy and the number of equivalent hops, which can add two or more decades, and an error of 0.1 eV is 0.75 decades at 400 °C.", "one pair's passages over the highest saddle": {"100 °C": {"r²SCAN": -45.9, "PBEsol": -48.9, "RPBE": -45.7, "optB86b-vdW": -46.1}, "400 °C": {"r²SCAN": -19.8, "PBEsol": -21.5, "RPBE": -19.7, "optB86b-vdW": -20.0}, "800 °C": {"r²SCAN": -7.8, "PBEsol": -8.8, "RPBE": -7.7, "optB86b-vdW": -7.9}}}, "the lowest form, in r²SCAN": {"form": "The guest is on a site of W, 0.43 Å from its centre. Empty site: W (2.4 Å from the guest).", "guest's nearest atoms' distances, Å": {"C": [2.3, 2.3, 2.31, 2.56, 2.56, 2.56], "W": [2.98, 2.98, 2.99, 2.99, 2.99, 2.99]}, "guest's Bader charge, e": 1.27, "guest's Bader volume, Å³": 10.5, "guest's moment, μB": 0.11, "relaxation volume, Å³": 5.4, "atoms around the guest (x y z from it, Å)": "C -1.79 -1.04 1.01; C 0.00 2.07 1.01; C 1.80 -1.04 1.01; C 0.00 1.74 -1.88; C -1.51 -0.87 -1.88; C 1.51 -0.87 -1.88; W -1.47 2.56 -0.44; W -2.95 -0.01 -0.44; W 1.47 2.56 -0.44; W -1.49 -2.55 -0.44; W 1.49 -2.55 -0.44; W 2.96 -0.01 -0.44; W 0.00 0.00 -3.22"}, "the highest saddle, in r²SCAN": {"on a hop in which": "an atom of W moves 2.84 Å", "that atom's nearest atoms' distances, Å": {"C": [1.96, 1.97, 2.38, 2.4, 2.5, 2.53], "W": [2.47]}, "guest's nearest atoms' distances, Å": {"C": [2.26, 2.26, 2.33, 2.33, 2.44, 2.44], "W": [2.85, 2.85, 2.85, 2.85]}, "guest's Bader charge, e": 1.24, "guest's Bader volume, Å³": 9.6, "guest's moment, μB": 0.0, "relaxation volume, Å³": 6.9, "atoms around the guest (x y z from it, Å)": "C -0.27 1.60 1.58; C -0.27 1.60 -1.58; C 1.42 -1.08 1.50; C 1.42 -1.08 -1.50; C -1.65 -1.00 1.49; C -1.65 -1.00 -1.49; W -0.15 -0.15 2.84; W 2.84 -0.22 0.00; W -0.15 -0.15 -2.84; W -1.59 2.37 0.00; W 1.34 -2.71 0.00; W -1.58 -2.62 0.00; W -3.06 -0.14 0.00; C 2.76 1.39 1.48; C 2.76 1.38 -1.49"}, "path": {"about": "Energies here are r²SCAN's with the quicker settings, over form A, which is the lowest with the final ones. These hops can be repeated without end, and each round advances the guest by 2.52 Å along [1 -1 0] on average.", "forms": {"A": {"energy, eV": 0.0, "form": "The guest is on a site of W, 0.43 Å from its centre. Empty site: W (2.4 Å from the guest)."}, "B": {"energy, eV": 0.39, "form": "The guest is on a site of W, 0.54 Å from its centre. Empty or shared sites: C (1.8 Å from the guest), C (1.9 Å from the guest), W (2.4 Å from the guest). An atom of C (2.7 Å from the guest) lies off the sites, 1.53 Å from an atom of C. An atom of C (3.1 Å from the guest) lies off the sites, 1.53 Å from an atom of C."}, "C": {"energy, eV": 1.31, "form": "The guest is on a site of W, 0.39 Å from its centre. Empty or shared sites: C (1.8 Å from the guest), W (2.6 Å from the guest). An atom of C (2.8 Å from the guest) lies off the sites, 1.54 Å from an atom of C."}, "D": {"energy, eV": 0.95, "form": "The guest is on a site of W, 0.33 Å from its centre. Empty or shared sites: C (1.9 Å from the guest), W (2.6 Å from the guest). An atom of C (3.0 Å from the guest) lies off the sites, 1.42 Å from an atom of C."}, "E": {"energy, eV": 0.5, "form": "The guest is on a site of W, 0.23 Å from its centre. Empty site: W (2.7 Å from the guest)."}, "F": {"energy, eV": 1.2, "form": "The guest is on a site of W, 0.03 Å from its centre. Empty site: W (5.0 Å from the guest)."}, "G": {"energy, eV": 1.23, "form": "The guest is on a site of W, 0.02 Å from its centre. Empty site: W (5.0 Å from the guest)."}}, "hops": [{"from": "B", "to": "C", "in which": "an atom of C moves 2.46 Å", "top, eV": 2.25}, {"from": "C", "to": "D", "in which": "an atom of C moves 1.04 Å", "top, eV": 1.6}, {"from": "D", "to": "E", "in which": "an atom of C moves 2.92 Å", "top, eV": 2.85}, {"from": "E", "to": "F", "in which": "an atom of W moves 2.84 Å", "top, eV": 4.36}, {"from": "F", "to": "E", "in which": "an atom of W moves 2.84 Å", "top, eV": 4.36}, {"from": "E", "to": "G", "in which": "an atom of W moves 2.82 Å", "top, eV": 4.14}, {"from": "G", "to": "E", "in which": "an atom of W moves 2.82 Å", "top, eV": 4.14}, {"from": "E", "to": "E", "in which": "the guest moves 2.46 Å", "top, eV": 0.9}, {"from": "E", "to": "D", "in which": "an atom of C moves 2.92 Å", "top, eV": 2.85}, {"from": "D", "to": "C", "in which": "an atom of C moves 1.04 Å", "top, eV": 1.6}, {"from": "C", "to": "B", "in which": "an atom of C moves 2.46 Å", "top, eV": 2.25}]}, "notes_on_the_results": {"doubts": ["In r²SCAN the guest and a vacancy on the W sites still attract by 0.25 eV when 5.05 Å apart. If that comes from the cell's size, that site's solution, binding and activation energies are off by up to as much."]}, "run_times": ["r²SCAN relaxation of the perfect supercell, in our DFT code (128 atoms): 47 s on 16 vCPUs (AMD EPYC).", "r²SCAN single points at the full cutoff, on the fine mesh with a search for lower electronic states, and on the coarse mesh, in our DFT code, 2 runs (127 to 128 atoms): 577 to 744 s each on 16 vCPUs (AMD EPYC).", "single points in PBEsol, RPBE, optB86b-vdW, in our DFT code, 2 runs (127 to 128 atoms): 96 to 97 s each on 8 vCPUs (AMD EPYC).", "relaxations of a reference crystal or molecule in each functional, in our DFT code, 8 runs (1 to 8 atoms): 4 to 17 s each on 8 vCPUs (AMD EPYC, Intel Xeon 6975P-C).", "a search for forms and paths with the learned potential PET-OMat-S 1.0, which only proposes structures (127 atoms): 1,007 s on 8 vCPUs (AMD EPYC).", "a stretch of the search for the lowest path, which is many r²SCAN relaxations and elastic bands, in our DFT code (127 atoms): 206 s on one H100.", "r²SCAN single points at the full cutoff, on the fine mesh with a search for lower electronic states, and on the coarse mesh, in our DFT code, 6 runs (127 to 128 atoms): 29 to 84 s each on one H100.", "single points in PBEsol, RPBE, optB86b-vdW, in our DFT code, 2 runs (127 to 128 atoms): 24 to 52 s each on one H100.", "a search for single sites' forms with the learned potential PET-OMat-S 1.0, which only proposes structures, 2 runs (127 to 128 atoms): 67 to 351 s each on 4 vCPUs (AMD EPYC).", "r²SCAN relaxations of one site, in our DFT code, 2 runs (127 to 128 atoms): 47 to 81 s each on 8 vCPUs (AMD EPYC, Intel Xeon 6975P-C)."]}